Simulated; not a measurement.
{"title": "A matched pair for the selective deposition of Si₃N₄: SiH₃(NSi₂H₆), with BuSH as the inhibitor, on Cu(111) and on SiOCH", "precursor": "SiH₃(NSi₂H₆) [trisilylamine]", "inhibitor": "BuSH [butanethiol]", "co-reactant": "NH₃ [ammonia]", "series": ["Selective deposition: each precursor, after BuSH [butanethiol], on two surfaces. The first is bare Cu(111), and the second is methylated amorphous SiO₂ (a model of SiOCH), with 2.8 Si–CH₃ and 1.4 OH per nm²"], "method": "Plane-wave PAW DFT, on periodic slabs. Learned potentials quenched any glass and proposed the poses and paths, and r²SCAN+rVV10 refined the lowest, so it gives the structures, bond lengths and charges. The other functionals' energies are single points on those structures, with hybrids only where the slab has a gap. A lower pose or path may exist, and only a few sorts of first reaction were searched. On a layer those were up to three sorts at what is left of the surface, and one attack on the inhibitor.", "known_errors": "Such calculations failed our test of whether they predict a measured selectivity. A kinetic rule, which we fixed beforehand, turned their energies into a call of growth on one surface, on the other, or with no selectivity. It was right for 22 of 50 published cases (44%), where always saying “no selectivity” is right for 25. Of the 25 selective cases it got 6 and had 3 backwards, and it called 9 of the other 25 selective. Where all the functionals agreed it was right for 19 of 38. On 24 further cases it got 11, as does that same guess. This tests the slabs, the energies and that rule together, and says nothing of any one energy's accuracy. The simpler comparisons of rates that are given here weren't tested themselves, and neither they nor the methods' agreement should be read as a forecast of whether or where a film grows. Each surface is one small, ideal patch, which is taken to stay as it is. A rate is that of the most reactive site that was found, however scarce, so a face with few such sites can seem as reactive as one with many. Steps, grain boundaries, dirt, later reactions, the precursor's decomposition in the gas and the growth of nuclei are left out, so a ratio of first steps' rates isn't a film's selectivity. This method's transition states missed our check against measurements: r²SCAN+rVV10 put 18 of 19, mostly of small molecules on silicon and metals, lower against the gas than experiments do, and was off by 0.38 eV on average (76% of their mean size, or 3.7 decades in a rate at 250 °C), and rev-vdW-DF2 by 0.30 eV (59%). A second check judged r²SCAN+rVV10's mean errors by pass marks that we fixed beforehand. Its measurements are mostly of small molecules, and its desorptions mostly of weakly bound ones, near 200 K. The 55 free-energy barriers to desorption from metals were 22% off, mostly too high, which passes, but is no better than guessing one value for all (rev-vdW-DF2 was 30% off, mostly too low, and misses). Without Au and Ag r²SCAN+rVV10's error is 32%, which would miss. The 31 on bare oxides and graphite were 18% off, which passes (rev-vdW-DF2 was 29% off, and misses). The 20 prefactors of desorption were 1.5 decades off, mostly too high, which only just passes, but is no better than guessing one value for all. The 16 free-energy barriers to a first reaction on metals were 26% off, mostly too low, which misses (rev-vdW-DF2 was 26% off, mostly too low, and misses). The 14 free-energy barriers to a layer's decomposition on metals were 51% off, mostly too high, which misses, and is no better than guessing one value for all (rev-vdW-DF2 was 50% off, and misses). The worst was four times too high, in a perfect layer that left its fragments no free site, and 3 more layers gave no value. The 10 chances that a precursor reacts at a collision were 4.2 decades off, too high in 8, which misses, and is no better than guessing one value for all (rev-vdW-DF2 was 4.0 decades off, too high in 8, and misses). About half of those references are our estimates from the dose that saturates a face, whereas the calculation is for its best site. The 12 chances that H₂ or CH₄ reacts at a collision with a metal were 1.6 decades off, too high in 12, which passes (rev-vdW-DF2 was 1.0 decades off, too high in 10, and passes). The 43 full layers' densities were 27% off, which misses. On metals the outcome was right for 42 of 43 molecules that react on heating, and 18 of 27 that leave whole, which misses. Another 5 of its slowest cases hadn't ended. No rate was checked for a precursor of Mo, Ru or Hf, on a native oxide, or for any precursor on a layer. The SiOCH slab may not be in its lowest form. ", "definitions": "Energies are electronic ones, in eV, with no zero-point term. A binding energy, a top and a reaction energy count from the surface and the molecule apart, and are negative where they lie lower. A reaction's top is its highest saddle, or what stands in for one, and its products may lie higher still. Its barrier is that top above the whole molecule's bound state, as it's given. No barrier was searched between that state and the gas or a path's start, so the desorption barrier is taken as the binding's size. A reaction's values are those of the site where its path was followed, and its product may lie lower at another. A table of the fastest reaction's rates takes each method's own fastest at each temperature. But on a layer each reaction's way in from the gas was followed too, and gives the top where it's the harder step. A layer's loss counts from the intact layer, with any co-reactant apart. It's that of one of the better-held molecules, so a weaker one may go sooner, and the last ones later. A method that has no value for it is given r²SCAN+rVV10's in the fates. Those and the uptakes are a freshly dosed layer's, before any co-reactant. A star marks what is bound to the surface, and ·H a molecule or ligand that has taken up a hydrogen.", "rates": {"about": "Rates are by transition-state theory, from each named method's energies on r²SCAN+rVV10's structures, with a value for each temperature. The spread is the range of the methods' logarithms. rev-vdW-DF2 and optB88-vdW are close kin, so their agreement shows little. Gases are ideal, with their translation, rigid rotation, symmetry number and spin. Calculated vibrations are r²SCAN+rVV10's harmonic ones, of the whole molecule and of the surface's light atoms that it engages. A small imaginary one counts as real, and any under 50 cm⁻¹ is raised to that. Vibrations from the clean face are r²SCAN+rVV10's harmonic ones for the same sort of state without the inhibitor, so they leave out any entropy that crowding takes. Estimated vibrations come from a rule of ours, which turns a gas's rigid motions into soft vibrations and is fitted to calculated ones, so their prefactors are only typical ones. On 919 calculated states, most of them outside that fit, it misses the free energy's thermal part by 12% on average (about 13-fold in a rate at 280 °C), and by far more with bulky ligands, so it's shifted to match a like calculated state where there is one. Every site is taken to cover 0.2 nm², to match the calculated one, to ignore its neighbours and to trap each molecule that strikes it while it's empty. Desorption follows from that by detailed balance. “At once” marks a constant over kT/h, about 10¹³ s⁻¹, where this theory fails and no spread is given. A reaction's rate is how fast an unreacted site is converted for good, if that were its only reaction. A product can fall back until its by-product leaves, or until a further step uses it up, which is assumed to take a second. Only the time that a site spends unreacted is counted, so a rate can exceed that step's. A layer's group that leaves as a molecule counts as lost only once it's in the gas. An H atom that splits off an arriving molecule on a metal is assumed not to return. The rate includes the wait for a molecule, so it can't exceed the collisions, and methods that all reach that limit may still differ on the barrier. Tunnelling, other conformers and a weakly bound molecule's free gliding are left out, so the spread isn't the whole error. These are single steps on an ideal face, and not rates of growth.", "celsius": [150, 250, 350], "pressures_Pa": {"precursor": 10, "inhibitor": 100, "co-reactant": 100}}, "surfaces": {"Cu(111)": {"is": "bare Cu(111)", "work_function_eV": {"r²SCAN+rVV10": 4.93}}, "SiOCH": {"is": "methylated amorphous SiO₂ (a model of SiOCH), with 2.8 Si–CH₃ and 1.4 OH per nm²", "note": "This is one patch of 1.5 nm² of one glass, whose sites differ from each other and from other patches'. It has strained small rings, and hollows about 5 Å deep. Its methyls are all on top, where a real low-k film also has them inside, and often pores.", "slab's_band_edges_from_the_vacuum_eV": {"r²SCAN+rVV10": {"highest_filled": -7.73, "lowest_empty": -1.43}, "HSE06-D3(BJ)": {"highest_filled": -8.57, "lowest_empty": -1.24}}}}, "precursor_on_the_clean_surfaces": {"Cu(111)": {"cell": "0.88 nm², 64 atoms before the gas, 4×4 k-points and 510 eV", "whole_molecule": {"held_by": "6 bonds between its Si and the face's Cu and 4 bonds between its H and the face's Cu", "shortest_distances_Å": {"its Si to the face's Cu": 2.36, "its H to the face's Cu": 1.62}, "its_most_stretched_bond": "Si–H, by 12%", "bader_charge_of_the_bound_molecule_e": -0.18, "binding_energy_eV": {"r²SCAN+rVV10": -1.33, "rev-vdW-DF2": -0.59, "optB88-vdW": -0.3, "spread": "1.03 eV (77%)"}, "vibrations": "calculated", "desorption": {"log10_prefactor_per_second_at_250_C": 19.1, "log10_rate_constant_per_second": {"r²SCAN+rVV10": [2.7, 5.8, 7.9], "rev-vdW-DF2": [11.5, 13.0, "at once"], "optB88-vdW": ["at once", "at once", "at once"]}}}, "fastest_reaction_by_r²SCAN+rVV10_at_250_C": {"equation": "SiH₃(NSi₂H₆) → SiH₂(NSi₂H₆)* + H*", "doubts": ["Some of these results are doubtful; see the notes after them."], "sort": "scission of its Si–H bond", "lengths_at_its_top_Å": {"Si–H, parting": 1.85}, "bader_charge_of_the_gas's_atoms_at_its_end_e": -0.43, "reaction_energy_eV": {"r²SCAN+rVV10": -1.83, "rev-vdW-DF2": -1.06, "optB88-vdW": -0.78, "spread": "1.05 eV (57%)"}, "vibrations": "calculated", "log10_prefactor_per_second_at_250_C": 13.0, "notes_on_the_results": {"doubts": ["By r²SCAN+rVV10 at 250 °C its H could return within a second, so its rate holds only if that H is carried off.", "Its reaction energy is that of a lower form of the product, to which no way was calculated."]}}, "other_reactions": [{"equation": "SiH₃(NSi₂H₆) → SiH₃* + NSi₂H₆*", "r²SCAN+rVV10": {"reaction_energy_eV": -0.99}, "notes_on_the_results": {"doubts": ["At 250 °C its product mostly falls back."]}}]}, "SiOCH": {"cell": "1.45 nm², 109 atoms before the gas, 1×1 k-points and 540 eV", "whole_molecule": {"held_by": "no bond or hydrogen bond, going by distances", "shortest_distances_Å": {"its Si to the face's O": 3.25}, "bader_charge_of_the_bound_molecule_e": 0.02, "binding_energy_eV": {"r²SCAN+rVV10": -0.53, "rev-vdW-DF2": -0.54, "optB88-vdW": -0.77, "HSE06-D3(BJ)": -0.73, "ωB97M-V": -0.62, "spread": "0.24 eV (45%)"}, "vibrations": "calculated", "desorption": {"log10_prefactor_per_second_at_250_C": 16.7, "log10_rate_constant_per_second": {"r²SCAN+rVV10": [11.7, 12.7, "at once"], "rev-vdW-DF2": [11.6, 12.6, "at once"], "optB88-vdW": [8.8, 10.3, 11.3], "HSE06-D3(BJ)": [9.3, 10.7, 11.7], "ωB97M-V": [10.6, 11.8, 12.5], "spread": [2.9, 2.4, null]}}}, "fastest_reaction_by_r²SCAN+rVV10_at_250_C": {"equation": "O–H* + SiH₃(NSi₂H₆) → O–SiH₃* + disilazane", "sort": "exchange of its NSi₂H₆ with the face's O–H", "lengths_at_its_top_Å": {"O–H, parting": 1.39, "H–N, forming": 1.14, "Si–O, forming": 2.25}, "reaction_energy_with_the_by_product_in_the_gas_eV": {"r²SCAN+rVV10": -0.57, "rev-vdW-DF2": -0.55, "optB88-vdW": -0.63, "HSE06-D3(BJ)": -0.6, "ωB97M-V": -0.59, "spread": "0.08 eV (14%)"}, "desorption_barrier_of_the_by_product_eV": {"r²SCAN+rVV10": 0.38, "rev-vdW-DF2": 0.36, "optB88-vdW": 0.52, "HSE06-D3(BJ)": 0.51, "ωB97M-V": 0.43, "spread": "0.16 eV (42%)"}, "vibrations": "calculated", "log10_prefactor_per_second_at_250_C": 11.3}, "other_reactions": [{"equation": "O–H* + SiH₃(NSi₂H₆) → O–SiH₂(NSi₂H₆)* + H₂", "r²SCAN+rVV10": {"reaction_energy_with_the_by_product_in_the_gas_eV": -1.42}}]}}, "inhibitor_on_the_clean_surfaces": {"Cu(111)": {"cell": "0.88 nm², 64 atoms before the gas, 4×4 k-points and 510 eV", "whole_molecule": {"held_by": "1 bond between its S and the face's Cu", "shortest_distances_Å": {"its S to the face's Cu": 2.34}, "bader_charge_of_the_bound_molecule_e": 0.05, "binding_energy_eV": {"r²SCAN+rVV10": -1.14, "rev-vdW-DF2": -0.9, "optB88-vdW": -1.0, "spread": "0.24 eV (21%)"}, "vibrations": "calculated", "desorption": {"log10_prefactor_per_second_at_250_C": 17.3, "log10_rate_constant_per_second": {"r²SCAN+rVV10": [4.6, 7.0, 8.7], "rev-vdW-DF2": [7.4, 9.3, 10.6], "optB88-vdW": [6.3, 8.4, 9.9], "spread": [2.8, 2.3, 1.9]}}}, "fastest_reaction_by_r²SCAN+rVV10_at_250_C": {"equation": "BuSH → SBu* + H*, by S–H scission", "doubts": ["Some of these results are doubtful; see the notes after them."], "sort": "scission of its S–H bond", "lengths_at_its_top_Å": {"S–H, parting": 1.67}, "bader_charge_of_the_gas's_atoms_at_its_end_e": -0.68, "reaction_energy_eV": {"r²SCAN+rVV10": -1.89, "rev-vdW-DF2": -1.42, "optB88-vdW": -1.44, "spread": "0.47 eV (25%)"}, "vibrations": "calculated", "log10_prefactor_per_second_at_250_C": 13.1, "notes_on_the_results": {"doubts": ["Its reaction energy is that of a lower form of the product, to which no way was calculated."]}}, "other_reactions": [{"equation": "BuSH → SH* + C₄H₉*", "doubts": ["Some of these results are doubtful; see the notes after them."], "r²SCAN+rVV10": {"reaction_energy_eV": -1.34}, "notes_on_the_results": {"doubts": ["At 250 °C its product mostly falls back.", "Its reaction energy is that of a lower form of the product, to which no way was calculated."]}}]}, "SiOCH": {"cell": "1.45 nm², 109 atoms before the gas, 1×1 k-points and 540 eV", "whole_molecule": {"held_by": "1 hydrogen bond between its S and the face's H and 1 hydrogen bond between its H and the face's O", "shortest_distances_Å": {"its S to the face's H": 2.22, "its H to the face's O": 2.27}, "bader_charge_of_the_bound_molecule_e": 0.06, "binding_energy_eV": {"r²SCAN+rVV10": -0.76, "rev-vdW-DF2": -0.75, "optB88-vdW": -0.96, "HSE06-D3(BJ)": -0.87, "ωB97M-V": -0.77, "spread": "0.21 eV (28%)"}, "vibrations": "calculated", "desorption": {"log10_prefactor_per_second_at_250_C": 16.9, "log10_rate_constant_per_second": {"r²SCAN+rVV10": [9.3, 10.8, 11.7], "rev-vdW-DF2": [9.4, 10.8, 11.8], "optB88-vdW": [6.8, 8.8, 10.1], "HSE06-D3(BJ)": [7.9, 9.6, 10.8], "ωB97M-V": [9.1, 10.6, 11.6], "spread": [2.6, 2.0, 1.7]}}}, "fastest_reaction_by_r²SCAN+rVV10_at_250_C": {"equation": "OH* + BuSH → SBu* + H₂O", "sort": "condensation of its S–H with the face's O–H group", "lengths_at_its_top_Å": {"S–H, parting": 1.76, "Si–O, parting": 1.8, "H–O, forming": 1.11, "Si–S, forming": 2.4}, "reaction_energy_with_the_by_product_in_the_gas_eV": {"r²SCAN+rVV10": 0.29, "rev-vdW-DF2": 0.25, "optB88-vdW": 0.14, "HSE06-D3(BJ)": 0.13, "ωB97M-V": 0.24, "spread": "0.16 eV (55%)"}, "desorption_barrier_of_the_by_product_eV": {"r²SCAN+rVV10": 0.32, "rev-vdW-DF2": 0.26, "optB88-vdW": 0.31, "HSE06-D3(BJ)": 0.26, "ωB97M-V": 0.28, "spread": "0.06 eV (19%)"}, "vibrations": "calculated and estimated", "log10_prefactor_per_second_at_250_C": 11.5}, "other_reactions": [{"equation": "BuSH → SBu* + H*, by S–H scission, opening one of the face's Si–O bonds", "r²SCAN+rVV10": {"reaction_energy_eV": -0.4}, "notes_on_the_results": {"doubts": ["At 250 °C its product mostly falls back."]}}]}}, "inhibitor_layers": {"Cu(111)": {"form": "a layer of C₄H₉S from BuSH, held by S–Cu bonds (BuSH → C₄H₉S* + ½ H₂)", "molecules_in_the_cell": 9, "molecules_per_nm2": 6.1, "height_Å": 7.9, "bonds_to_the_face": {"S–Cu": {"for_each_molecule": 3.0, "mean_Å": 2.31}}, "share_of_the_face_hidden_from_above": 0.97, "widest_opening_from_above_Å": 0.4, "widest_opening_with_one_missing_Å": 2.2, "energy_of_adding_the_first_eV": {"r²SCAN+rVV10": -1.59, "rev-vdW-DF2": -1.2, "optB88-vdW": -1.23, "spread": "0.39 eV (25%)"}, "loss_by_heat": {"equation": "C₄H₉S* → C₄H₉* + S*", "doubts": ["Some of these results are doubtful; see the notes after them."], "reaction_energy_eV": {"r²SCAN+rVV10": 1.39, "rev-vdW-DF2": 1.29, "optB88-vdW": 1.25, "spread": "0.14 eV (10%)"}, "vibrations": "calculated and estimated", "log10_rate_of_crossing_its_top_per_molecule_per_second": {"r²SCAN+rVV10": [-5.1, -1.6, 0.7], "rev-vdW-DF2": [-3.7, -0.5, 1.7], "optB88-vdW": [-3.4, -0.3, 1.9], "spread": [1.7, 1.3, 1.2]}, "notes_on_the_results": {"doubts": ["By r²SCAN+rVV10 at 250 °C its product mostly falls back, so its rate of crossing is an upper limit on its decomposing by this path.", "In C₄H₉S* → C₄H₉* + S* nothing was followed to the gas. Its products lie where the path ended, which may be far above their lowest places. So the molecule may decompose nearly as fast as it crosses that top."]}}, "loss_by_NH₃": {"equation": "C₄H₉S* + NH₃ → BuSH + NH₂*", "doubts": ["Some of these results are doubtful; see the notes after them."], "note": "In r²SCAN+rVV10 its top is crossed far faster than this, and the rate is set by the escape of what leaves.", "reaction_energy_with_the_by_product_adsorbed_eV": {"r²SCAN+rVV10": 1.55, "rev-vdW-DF2": 1.51, "optB88-vdW": 1.47, "spread": "0.08 eV (5%)"}, "reaction_energy_with_the_by_product_in_the_gas_eV": {"r²SCAN+rVV10": 2.44, "rev-vdW-DF2": 2.21, "optB88-vdW": 2.37, "spread": "0.23 eV (9%)"}, "vibrations": "calculated", "log10_rate_per_molecule_per_second": {"r²SCAN+rVV10": [-20.7, -15.4, -11.8], "rev-vdW-DF2": [-18.0, -13.3, -10.6], "optB88-vdW": [-19.9, -14.7, -11.3], "spread": [2.7, 2.1, 1.2]}, "notes_on_the_results": {"doubts": ["A stretch of its way has no located saddle, and a higher one may lie there.", "This is of NH₃'s binding. No bound state of the whole molecule was found."]}}}, "SiOCH": {"no_layer": "No layer was built, since by r²SCAN+rVV10 the whole molecule leaves within a second even at 100 °C, and no reaction that was found would leave a lasting product within an hour at 1 kPa and up to 400 °C."}}, "precursor_on_a_full_layer": {"Cu(111)": {"note": "These take the layer as given, though r²SCAN+rVV10 doesn't show it to stay at 350 °C.", "cell": "1.48 nm², with 234 atoms in the slab and its layer, 2×2 k-points and a cutoff of 510 eV", "whole_molecule": {"held_by": "no bond or hydrogen bond, going by distances", "shortest_distances_Å": {"its Si to an inhibitor's H": 2.99}, "height_of_its_Si_above_the_undisturbed_layer's_highest_heavy_atom_Å": 3.5, "bader_charge_of_the_bound_molecule_e": 0.01, "binding_energy_eV": {"r²SCAN+rVV10": -0.28, "rev-vdW-DF2": -0.32, "optB88-vdW": -0.49, "spread": "0.21 eV (75%)"}, "vibrations": "estimated", "desorption": {"log10_rate_constant_per_second": {"r²SCAN+rVV10": ["at once", "at once", "at once"], "rev-vdW-DF2": ["at once", "at once", "at once"], "optB88-vdW": [11.6, 12.5, 13.1]}}}}}, "precursor_on_a_layer_with_one_molecule_missing": {"Cu(111)": {"note": "These take the layer as given, though r²SCAN+rVV10 doesn't show it to stay at 350 °C.", "cell": "1.48 nm², with 220 atoms in the slab and its layer, 2×2 k-points and a cutoff of 510 eV", "whole_molecule": {"held_by": "no bond or hydrogen bond, going by distances", "shortest_distances_Å": {"its Si to an inhibitor's H": 2.77}, "height_of_its_Si_above_the_undisturbed_layer's_highest_heavy_atom_Å": 0.2, "bader_charge_of_the_bound_molecule_e": 0.01, "binding_energy_eV": {"r²SCAN+rVV10": -0.47, "rev-vdW-DF2": -0.41, "optB88-vdW": -0.65, "spread": "0.24 eV (51%)"}, "vibrations": "estimated", "desorption": {"log10_prefactor_per_second_at_250_C": 16.1, "log10_rate_constant_per_second": {"r²SCAN+rVV10": [11.8, 12.6, "at once"], "rev-vdW-DF2": [12.5, "at once", "at once"], "optB88-vdW": [9.7, 11.0, 11.8], "spread": [2.8, null, null]}}}, "other_reactions": [{"doubts": ["Its top is a structure with a sum of its reacting bonds' lengths held where, in DFT's own scan along that, the force on its spring changed sign.", "Some of these results are doubtful; see the notes after them."], "notes_on_the_results": {"doubts": ["Its top is a constrained structure, and no saddle.", "At 250 °C its product mostly falls back.", "The search moved inhibitors by up to 1.5 Å across the face, and the energies include that. No barrier to those moves was calculated, so the layer may block more than this shows.", "Other bonds changed too, or an inhibitor was pushed up, and the energies include that."]}}, {"equation": "[C₄H₉S]* + SiH₃(NSi₂H₆) → NSi₂H₆* + [C₄H₉S]SiH₃, where the inhibitor's group is in square brackets", "doubts": ["Some of these results are doubtful; see the notes after them."], "r²SCAN+rVV10": {"reaction_energy_with_the_by_product_in_the_gas_eV": 1.05}, "notes_on_the_results": {"doubts": ["Its saddle wasn't followed down to the reactants and the products.", "The surface without what leaves was built afresh from the undisturbed layer, which gave a lower form than the search's own. No path to that form was searched.", "In the learned potential its products didn't keep the equation's bonds while they lay together on the surface, so only their energy apart is given.", "Other bonds changed too, or an inhibitor was pushed up, and the energies include that."]}}]}}, "comparison": {"about": "These are calculated steps on ideal slabs, and no forecast of whether or where a film grows, even where the methods agree. A rule that we built on such steps called 22 of 50 published cases of selective deposition rightly (44%), where always saying “no selectivity” gets 25. What follows comes from the same states as the rates above. The precursor's uptake is how often an empty site gains it for at least a second. Where the bound molecule stays that long, every collision is assumed to count, less any that a calculated saddle before that state turns back. Otherwise it's the collisions times the chance of its likeliest reaction that leaves its central atom there. It has a range where a product can fall back or carry that atom off, or where the whole molecule, if it ignored its neighbours, would fill most sites but leaves within a second, as the further step that uses that state up takes a second or no time. Where r²SCAN+rVV10 has a by-product leave within that second, its calculated exit is the further step, and gives no range. By our own criterion the inhibitor stays where a lone molecule takes the layer's form within 100 s at 100 Pa, and then can't return to the gas within a second. A form that loses an H to a metal, or an acidic one to a bare metallic nitride's N or a metal's adsorbed O (whose hop to the metal is assumed), stays instead unless it's over 0.2 eV uphill in free energy, with that H adsorbed or gone as H₂ at 0.1 Pa, and always where we lack the H's energy. The layer is then taken to be complete, unless heat removes one of its molecules, or takes one over the top of a scission on a metal (other than a β hydrogen's), within a second, which may only thin it, and the precursor then has no rate. Nor has it where a form that wouldn't last crosses such a top, or loses one of two fragments other than H, sooner than it returns to the gas. Otherwise, where no form stays the surface is taken to be clean, though a few molecules may still break there, and where only another form does, whose layer wasn't calculated, the precursor has no rate. A layer is full by our own cut-off on what a further molecule gains, and a missing molecule's site is as it was before the inhibitor came. Further bonds, cross-links and reactions of a molecule's leftover ligands are left out, and only a few sorts of loss were searched. A form that has given off a by-product is assumed not to return, though on a hydroxylated oxide it might, by taking a neighbouring OH's proton.", "the_inhibitor's_fate": {"Cu(111)": {"r²SCAN+rVV10": ["stays", "stays", "may decompose"], "rev-vdW-DF2": ["stays", "stays", "may decompose"], "optB88-vdW": ["stays", "stays", "thins or decomposes"]}, "SiOCH": {"r²SCAN+rVV10": ["reacts too slowly to stay", "reacts too slowly to stay", "reacts too slowly to stay"], "rev-vdW-DF2": ["reacts too slowly to stay", "reacts too slowly to stay", "reacts too slowly to stay"], "optB88-vdW": ["reacts too slowly to stay", "reacts too slowly to stay", "reacts too slowly to stay"], "HSE06-D3(BJ)": ["reacts too slowly to stay", "reacts too slowly to stay", "reacts too slowly to stay"], "ωB97M-V": ["reacts too slowly to stay", "reacts too slowly to stay", "reacts too slowly to stay"]}}, "log10_of_the_precursor's_uptake_on_Cu(111)_over_that_on_SiOCH": {"without the inhibitor": {"r²SCAN+rVV10": [11.2, 10.2, 9.4], "rev-vdW-DF2": [10.4, 9.1, 7.7], "optB88-vdW": [6.0, 4.7, 3.8], "spread": [5.2, 5.5, 5.6]}}, "at_250_C": {"the inhibitor": "By r²SCAN+rVV10, on Cu(111) the inhibitor stays, and on SiOCH it reacts too slowly to stay. On Cu(111) heat breaks up a better-held molecule of the layer in very roughly 10^2 s (C₄H₉S* → C₄H₉* + S*, +1.4 eV), though its fragments lie so high, where its path ended, that they would nearly always rejoin. What that leaves can differ from the calculated gap.", "without the inhibitor": "By r²SCAN+rVV10, on Cu(111) the precursor is taken up by reacting (SiH₃(NSi₂H₆) → SiH₂(NSi₂H₆)* + H*), at about 10^4 s⁻¹. On Cu(111) that holds only if the H that it loses doesn't return. On SiOCH the precursor is taken up by reacting (O–H* + SiH₃(NSi₂H₆) → O–SiH₃* + disilazane), at about 10^-6 s⁻¹. Its calculated uptake is at least tenfold faster on Cu(111) by all 3 methods."}}, "run_times": {"about": "Measured hours of all the calculations that this pair draws on, most of which other records share. A card is a GPU.", "programs": ["dft", "dft", "PET-MAD-S 1.6.0", "dft-python", "simple-dftd3 1.7"], "r²SCAN+rVV10": {"core_hours": 1457.03}, "rev-vdW-DF2": {"core_hours": 209.47}, "optB88-vdW": {"core_hours": 238.89}, "HSE06-D3(BJ)": {"core_hours": 19.77, "card_hours": 0.04}, "ωB97M-V": {"core_hours": 52.27, "card_hours": 0.08}, "searches, and other runs": {"core_hours": 702.3, "card_hours": 0.21}}}